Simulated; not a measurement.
{"material": "amorphous C₅₁H₂₈Si₂₁ at 2.037 g/cm³", "nominal_atomic_percent": {"C": 51.0, "H": 28.0, "Si": 21.0}, "how_its_cells_were_made": "Learned potentials (NEPs) cooled 6 melts of about 123 atoms (starting temperature 3800 to 4000 K) at 8.3 to 8.8 K/ps, at the stated density. Of several coolings of each, the amorphous one of lowest energy was annealed by the learned potential PET-MAD. The amorphous ones were 5 from NEP89. VASP, in r²SCAN+rVV10 without spin, then relaxed each glass's atoms at 0 K. Springs hindered gas molecules from forming while it was hot. The density is an input. So fast a quench leaves far more dangling bonds than a real film has, and the composition may really crystallise or unmix.", "caution": "Some of these results are doubtful; see the notes after them.", "remarks": ["Some of these results are doubtful; see the notes after them."], "cell": "Number 4 of 5. One cell's values scatter about the glass's.", "atoms_in_the_cell": {"C": 62, "H": 34, "Si": 26}, "structure": {"method": "A learned potential's quench, last relaxed in r²SCAN+rVV10 by our DFT code.", "cubic_cell_side_angstrom": 10.715, "positions_angstrom": {"C": [[8.64, 0.87, 9.31], [1.79, 2.66, 7.37], [7.49, 6.47, 8.55], [8.77, 9.26, 9.77], [4.18, 0.65, 3.83], [6.15, 4.48, 8.79], [8.31, 5.82, 7.65], [3.85, 9.26, 7.19], [8.7, 6.43, 1.45], [8.72, 4.34, 5.89], [9.48, 4.12, 1.58], [10.01, 5.18, 6.15], [8.0, 4.52, 7.21], [0.49, 2.23, 7.79], [8.01, 6.19, 2.7], [7.43, 8.57, 1.24], [8.97, 2.98, 5.25], [3.32, 6.6, 5.67], [3.75, 4.44, 6.91], [2.61, 6.2, 8.07], [2.52, 5.69, 9.41], [6.89, 9.19, 6.41], [9.27, 2.07, 9.32], [8.44, 0.16, 3.37], [10.28, 7.12, 9.87], [9.72, 3.13, 3.93], [10.14, 5.61, 10.28], [3.34, 3.62, 5.7], [9.47, 6.4, 6.92], [4.07, 8.96, 8.72], [1.9, 9.29, 4.86], [7.9, 5.1, 4.86], [9.17, 8.0, 10.32], [6.98, 7.06, 3.11], [10.66, 2.37, 9.01], [6.74, 5.79, 5.15], [6.44, 5.81, 9.16], [5.09, 0.5, 5.03], [6.23, 6.72, 4.25], [9.3, 4.12, 3.09], [2.12, 2.73, 6.03], [7.19, 0.76, 9.86], [6.71, 8.24, 2.35], [1.46, 2.89, 2.27], [1.74, 1.63, 10.55], [3.71, 5.28, 1.52], [3.44, 5.8, 6.95], [4.86, 3.91, 9.27], [0.79, 2.84, 10.16], [8.39, 5.13, 3.55], [2.89, 2.8, 8.28], [5.56, 6.48, 10.2], [4.1, 1.67, 2.95], [6.92, 3.86, 7.79], [9.32, 10.3, 9.01], [9.48, 5.44, 0.89], [3.91, 3.68, 8.11], [6.63, 1.87, 0.08], [1.5, 1.78, 5.16], [2.45, 10.36, 1.71], [1.74, 7.36, 7.73], [8.45, 7.66, 0.76]], "H": [[6.11, 0.81, 4.78], [10.11, 8.0, 4.85], [8.35, 0.46, 4.41], [6.62, 2.88, 7.43], [7.14, 2.82, 10.61], [10.7, 4.59, 6.76], [5.95, 8.92, 2.71], [4.51, 4.74, 2.04], [7.99, 2.53, 5.02], [10.52, 5.45, 5.22], [9.08, 7.13, 6.19], [7.67, 7.51, 8.77], [6.22, 5.63, 6.09], [9.54, 5.06, 9.54], [4.15, 2.95, 5.37], [2.59, 6.13, 5.0], [7.87, 9.97, 3.22], [8.54, 3.64, 1.24], [4.19, 9.97, 9.18], [9.91, 1.55, 1.22], [7.22, 10.01, 7.06], [4.79, 2.52, 3.04], [6.05, 6.38, 0.47], [9.47, 2.29, 5.91], [6.98, 8.25, 6.96], [1.06, 0.74, 10.59], [8.72, 2.9, 9.75], [8.02, 0.96, 2.75], [6.81, 1.62, 1.13], [10.53, 1.92, 7.0], [4.76, 1.16, 5.84], [7.57, 9.14, 5.55], [6.55, 0.71, 8.97], [3.13, 4.25, 4.83]], "Si": [[2.8, 1.68, 1.53], [10.28, 10.67, 3.08], [1.04, 7.85, 0.18], [1.18, 0.1, 5.82], [5.24, 8.34, 10.03], [3.5, 7.04, 2.36], [5.14, 9.47, 5.82], [10.56, 9.79, 7.71], [3.85, 9.04, 1.28], [10.63, 7.44, 8.02], [10.71, 2.8, 1.11], [0.41, 8.6, 3.93], [1.18, 6.9, 2.4], [3.12, 1.33, 9.34], [2.54, 10.59, 7.64], [0.73, 9.91, 1.25], [1.19, 4.74, 10.28], [7.11, 9.67, 10.47], [4.07, 5.34, 10.35], [4.81, 2.37, 10.52], [3.11, 9.92, 3.43], [0.57, 2.1, 3.67], [2.23, 8.62, 9.07], [2.58, 8.19, 6.27], [4.55, 7.43, 4.48], [1.93, 4.66, 1.79]]}}, "density": {"method": "It's an input.", "g_per_cm3": 2.04}, "pressure": {"method": "The static pressure at that density, in r²SCAN+rVV10 by our DFT code.", "known_error": "It was within 1.5 GPa of VASP's in 19 films. It depends on the quench, and isn't a prediction of a deposited film's stress.", "gpa": 1.3}, "thermal_conductivity": {"method": "Calculated by the harmonic theory of Allen and Feldman, in r²SCAN+rVV10 without spin, by our plane-wave PAW DFT code. That relaxed the cell's atoms again at its volume, to 0.003 eV/Å, and found its force constants by perturbation theory, at 500 eV and the k-point (¼, ¼, ¼). They were interpolated to 4×4×4 wavevectors, with the long-ranged forces of the Born charges. A mode's diffusivity sums its couplings to the others by the heat flux, and we gave that sum's delta function a Gaussian's standard deviation of 2 meV, which is four spacings of the lower half of the modes. The modes have Bose–Einstein statistics, and the structure is frozen at every temperature. Anharmonicity, the long free paths of sound waves, any electrons' heat and a film's interfaces are left out.", "known_error": "It failed its check, and can read far too low. For 17 films of silicon nitride, silicon and carbon at room temperature, it gave a median 0.7 of the measured value, and 0.4 to 1.0 for eight in ten. It told them apart no better than one constant does. Hydrogenated silicon came out at a third of the measured value, and a bulk diamond-like carbon at under a tenth. Three carbon films read 0.8 to 1.5 at room temperature, and 0.4 to 0.9 at 100 K.", "at_300_k_w_per_m_k": 0.753, "along_x_y_and_z_at_300_k_w_per_m_k": [0.687, 0.731, 0.841], "by_temperature_w_per_m_k": {"100 K": 0.33, "150 K": 0.492, "200 K": 0.609, "250 K": 0.692, "300 K": 0.753, "400 K": 0.832, "500 K": 0.879, "600 K": 0.909}}, "dielectric_response": {"method": "Perturbation theory in r²SCAN+rVV10 by our DFT code, on a shifted 2×2×2 mesh, with the ions' part from the harmonic modes at Γ. One soft mode can dominate that part in a cell.", "known_error": "These weren't checked against measurements, and defect levels in a quenched cell's gap can inflate them. In 16 cells the electronic constant was a median 7% above that of a method in VASP, and the static one 11%.", "electronic_dielectric_constant": 9.12, "static_dielectric_constant": 11.6, "mean_born_charges_e": {"C": -0.61, "H": -0.03, "Si": 1.5}}, "notes_on_the_results": {"caution": ["Some or all of this glass's cells have partly unmixed, into domains about as wide as a cell. So the values can depend on the cell's size, and needn't be a uniform glass's."], "remarks": ["1 of the 6 melts ended with crystallites or stacked layers, and is left out."]}, "run_times": ["r²SCAN+rVV10 relaxation, perturbation theory with a field and Allen–Feldman sums in our DFT code (122 atoms): 803 s on 16 vCPUs (AMD EPYC)."]}